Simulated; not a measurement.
{"formula": "SrZnAsBr", "space_group": "R-3m", "property": "Bader charges", "method": {"name": "r²SCAN+rVV10, with Bader's analysis of the density", "program": "our DFT code", "known_error": "In our tests on over 100 crystals, our DFT code's and VASP's mean charges of an element differed by 0.01 e in the median, and by about 0.3 e at most, in perchlorates, where our DFT code's match a calculation with all the electrons."}, "notes": ["A Bader charge is not an oxidation state: in a salt it's usually smaller, and in an alloy it also counts how the atoms share the space.", "Our own script averages the atoms' charges, and gives any maximum of the density on a bond between two like atoms of a non-metal or metalloid to those atoms."], "caution": "The crystal's structure or ground state is in some doubt; see the notes after the results.", "values": {"mean_charges_e": {"Sr": 1.49, "Zn": 0.56, "As": -1.27, "Br": -0.78}, "mean_basin_volumes_Å3": {"Sr": 18.9, "Zn": 15.9, "As": 31.3, "Br": 41.3}}, "structure": {"cell": {"a": 4.266, "c": 41.051}, "sites": [["Sr", "6c", 0, 0, 0.0876], ["Zn", "6c", 0, 0, 0.3107], ["As", "6c", 0, 0, 0.3733], ["Br", "6c", 0, 0, 0.2041]], "relaxed_in": "r²SCAN+rVV10", "starting_structure": "a calculated one from the Alexandria database"}, "ground_state": {"method": "r²SCAN+rVV10", "program": "our DFT code", "energy_above_hull_meV_per_atom": 44, "magnetic_order": "none"}, "notes_on_the_results": {"notes": ["The remaining notes are on the crystal's structure and ground state.", "At its size, the gap in r²SCAN+rVV10 is typically 20 to 40% too narrow, by our tests, and can be under half the real one."]}, "run_times": {"this_property": ["Our DFT code, r²SCAN+rVV10 single point with Bader charges (8 atoms, 196 k-points): 29 s on 4 vCPUs (Intel Xeon)."]}}